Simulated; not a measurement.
{"formula": "Cu2WO5", "space_group": "C2/m", "property": "surface energy and band edges", "of": {"face": "(1 1 -1)", "terminations": ["O (out of CuO2), with O at 0.35 Å beneath it as cut", "CuO (out of CuO2), with O at 0.34 Å beneath it as cut"]}, "method": {"name": "r²SCAN on a slab", "program": "dft"}, "notes": ["The cut isn't flat, but goes round some atoms.", "The cut breaks 16.1 Cu–O (1.95 to 2.44 Å) bonds per nm², for the two new faces together.", "The slab's two sides differ, so its energy and stress are their means, and any pair of numbers is in the order of the terminations.", "The slab is bare and stoichiometric. A learned potential (PET-OMat) chose its cut.", "The values leave out spin–orbit coupling.", "The remaining notes are on the crystal's structure and ground state.", "r²SCAN can choose the wrong magnetic order, or give one to a crystal that really has none."], "caution": "Some of these results are doubtful; see the notes after them.", "values": {"mean_surface_energy_J_per_m2": null, "ionisation_energy_eV": null, "electron_affinity_eV": null}, "structure": {"cell": {"a": 9.529, "b": 6.509, "c": 8.098, "beta": 121.18}, "sites": [["Cu", "4e", 0.25, 0.25, 0], ["Cu", "4i", 0.0577, 0, 0.198], ["W", "4i", 0.409, 0, 0.6897], ["O", "4i", 0.1545, 0, 0.0339], ["O", "4i", 0.2571, 0, 0.4402], ["O", "4i", 0.3198, 0, 0.8323], ["O", "8j", 0.0364, 0.275, 0.7511]], "relaxed_in": "r²SCAN", "starting_structure": "a calculated one from the Open Quantum Materials Database", "slab": {"atoms": 160, "thickness_A": 24.6, "surface_cell": {"a": 8.74, "b": 10.39, "gamma": 73.6}}}, "ground_state": {"method": "r²SCAN", "program": "dft", "energy_above_hull_meV_per_atom": 69, "magnetic_order": "antiferromagnetic"}, "notes_on_the_results": {"notes": ["Those differ slightly, which adds to the error of any difference between the runs, and can by itself fail a check.", "As cut, the slab has an electric field inside, from a polar cut or from charge that passes between its sides, and it wasn't relaxed. Another termination of this face needn't have one. Such a field tilts a slab's levels, and makes its energy depend on its thickness. So its figures are unreliable, and none is given as a value.", "The remaining notes are on the crystal's structure and ground state.", "In its magnetic order, a distortion shifts atoms by up to 0.02 Å, which is averaged out in the structure that is given.", "Without a U, the gap in r²SCAN of a compound with moments on an open d shell can be several times too narrow."], "on_the_method": {"known_error": "None applies, since it gives no value."}}, "run_times": {"this_property": ["The learned potential PET-OMat, first guess at the structure, which DFT may not use (32 atoms): 14 s on 4 vCPUs (AMD EPYC).", "The learned potential PET-OMat, screening and relaxations of candidate slabs, 6 runs: from 13 s (at most 96 atoms) to 12 min (at most 195 atoms, 1 face) on 16 vCPUs (AMD EPYC), summing to 38 min.", "r²SCAN relaxation in a fixed cell, 4 runs (spin-polarised, cell with vacuum): from 2.2 min (64 atoms, 6 k-points, 8 steps) to 6.2 min (96 atoms, 12 k-points, 8 steps) on 16 vCPUs (AMD EPYC), summing to 16 min.", "r²SCAN single point, 10 runs (spin-polarised): from 20 s (32 atoms, 30 k-points) to 6.2 min (160 atoms, 6 k-points, cell with vacuum) on 16 vCPUs (AMD EPYC), summing to 22 min.", "r²SCAN single point with band energies, 3 runs (spin-polarised): from 17 s (32 atoms, 24 k-points, bands at 1 k-point) to 7.0 min (96 atoms, 20 k-points, bands at 16 k-points, cell with vacuum) on 16 vCPUs (AMD EPYC), summing to 14 min.", "HSE06 single point with band energies (32 atoms, 24 k-points, bands at 3 k-points, spin-polarised): 1.8 min on 32 vCPUs (AMD EPYC).", "HSE06 single point (64 atoms, 6 k-points, spin-polarised, cell with vacuum): 67 min on 32 vCPUs (AMD EPYC).", "HSE06 single point (64 atoms, 6 k-points, spin-polarised, cell with vacuum): 6.6 min on 16 vCPUs (AMD EPYC).", "r²SCAN relaxation in a fixed cell (160 atoms, 3 k-points, spin-polarised, cell with vacuum, 8 steps): 7.0 min on 16 vCPUs (AMD EPYC).", "r²SCAN relaxation in a fixed cell (256 atoms, 4 k-points, spin-polarised, cell with vacuum, 8 steps): 9.7 min on 32 vCPUs (AMD EPYC).", "r²SCAN single point, 3 runs (spin-polarised): from 32 s (32 atoms, 75 k-points) to 5.6 min (160 atoms, 5 k-points, cell with vacuum) on 16 vCPUs (AMD EPYC), summing to 9.2 min.", "r²SCAN single point (256 atoms, 5 k-points, spin-polarised, cell with vacuum): 6.5 min on 32 vCPUs (AMD EPYC).", "r²SCAN single point with band energies (256 atoms, 5 k-points, bands at 10 k-points, spin-polarised, cell with vacuum): 15 min on 32 vCPUs (AMD EPYC).", "HSE06 single point, out of memory (160 atoms, 3 k-points, spin-polarised, cell with vacuum): 23 s on 16 vCPUs (AMD EPYC).", "Together these used 84 vCPU-hours.", "These runs were for 4 cuts of its faces together."]}}